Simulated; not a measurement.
{"formula": "Ba4As2ICl", "space_group": "P2/m", "property": "relaxed structure and formation energy", "method": {"name": "r²SCAN+rVV10", "program": "dft"}, "notes": ["A learned potential took the relaxation's first steps, and DFT finished it. No distortion of lower symmetry was looked for, except any that an order of spins or orbitals brings, so the crystal may be unstable against one.", "The values with spin–orbit coupling rest on a further run, with no atom moved. All the others leave it out.", "The hull is built from a list of measured and predicted phases of these elements, in the same method. Most of those were relaxed by a learned potential and then loosely by DFT, which in a few left the potential's cell as it was.", "A label such as Ba1 counts that element's sites, in the structure's order.", "The formation energy is relative to bcc Ba, grey As, solid I₂ and Cl₂ molecules.", "Our list of phases has no other structure of this formula, so none was compared.", "The gap in r²SCAN+rVV10 is typically 20 to 30% too narrow, by our tests."], "values": {"formation_energy_eV_per_atom": -1.875, "energy_above_hull_meV_per_atom": 20, "cohesive_energy_eV_per_atom": 4.1, "band_gap_eV": 1.25, "gap_is_direct": true, "least_direct_gap_eV": 1.25, "density_g_per_cm3": 4.6, "volume_Å3_per_atom": 38.9, "magnetic_order": "none", "formation_energy_with_spin_orbit_eV_per_atom": -1.872, "band_gap_with_spin_orbit_eV": 1.22, "least_direct_gap_with_spin_orbit_eV": 1.22, "dimensions_of_bonding": 3, "is_polar": false, "nearest_neighbours_Å": {"Ba–As": 3.21, "Ba–Cl": 3.52, "Ba–I": 3.57}, "neighbours": {"Ba1": "3 As (2 at 3.21 and 1 at 3.27 Å), 1 Cl at 3.52 Å and 2 I at 3.58 Å [BaAs₃ClI₂ octahedron, angles 84 to 96°]", "Ba2": "3 As (1 at 3.21 and 2 at 3.27 Å), 2 Cl at 3.52 Å and 1 I at 3.57 Å [BaAs₃Cl₂I octahedron, angles 85 to 95°]", "As1": "6 Ba at 3.27 Å", "As2": "6 Ba at 3.21 Å", "I": "6 Ba (2 at 3.57 and 4 at 3.58 Å)", "Cl": "6 Ba at 3.52 Å"}, "lowest_mixture_of_other_formulas": [{"formula": "Ba2AsCl", "space_group": "R-3m", "share_of_atoms": 0.5, "formation_energy_eV_per_atom": -2.033, "structure_is_by_analogy": true}, {"formula": "Ba2AsI", "space_group": "R-3m", "share_of_atoms": 0.5, "formation_energy_eV_per_atom": -1.756, "structure_is_by_analogy": true}], "energy_above_that_mixture_meV_per_atom": 20}, "structure": {"cell": {"a": 8.273, "b": 4.774, "c": 8.348, "beta": 109.3}, "sites": [["Ba", "2m", 0.2675, 0, 0.7858], ["Ba", "2n", 0.2454, 0.5, 0.2189], ["As", "1a", 0, 0, 0], ["As", "1e", 0.5, 0.5, 0], ["I", "1f", 0, 0.5, 0.5], ["Cl", "1g", 0.5, 0, 0.5]], "relaxed_in": "r²SCAN+rVV10", "before_relaxation": {"source": "a calculated one from the Alexandria database", "space_group": "P2/m", "cell": {"a": 8.369, "b": 4.803, "c": 8.565, "beta": 108.92}, "sites": [["Ba", "2m", 0.2681, 0, 0.7889], ["Ba", "2n", 0.2454, 0.5, 0.2166], ["As", "1a", 0, 0, 0], ["As", "1e", 0.5, 0.5, 0], ["I", "1f", 0, 0.5, 0.5], ["Cl", "1g", 0.5, 0, 0.5]]}}, "notes_on_the_results": {"notes": ["Through its 3 As, 2 I and 1 Cl, Ba1 shares edges with 12 Ba, and corners with 6 Ba (Ba–As/Cl/I–Ba 180°). Through its 3 As, 1 I and 2 Cl, Ba2 shares edges with 12 Ba, and corners with 6 Ba (Ba–As/Cl/I–Ba 180°).", "No moments survive from a start with parallel spins.", "The band gap is direct, at Γ."], "on_the_method": {"known_error": "On compounds with a large volume per atom in our tests, it missed measured formation enthalpies by 0.06 eV per atom and volumes by 1.7% on average. Its competing phases and elements may have used any of our builds. Put on one zero, their energies agreed within 0.13 meV per atom in nine of ten, but about one magnetic run in fifty ended in another state."}}, "run_times": {"relaxation_and_ground_state": ["The learned potential PET-MAD, first guess at the structure, which DFT may not use (8 atoms): 14 s on 4 vCPUs (AMD EPYC).", "r²SCAN+rVV10 single point, 2 runs (8 atoms): 8 s (16 k-points) and 19 s (32 k-points, spin-polarised) on 4 vCPUs (Intel Xeon).", "r²SCAN+rVV10 relaxation (8 atoms, 32 k-points, 6 steps): 22 s on 4 vCPUs (Intel Xeon).", "r²SCAN+rVV10 relaxation (8 atoms, 120 k-points, 4 steps): 13 s on 16 vCPUs (Intel Xeon).", "r²SCAN+rVV10 single point with band energies (8 atoms, 32 k-points, bands at 88 k-points): 13 s on 16 vCPUs (Intel Xeon).", "r²SCAN+rVV10 single point with band energies (8 atoms, 32 k-points, bands at 25 k-points): 23 s on 4 vCPUs (Intel Xeon).", "r²SCAN+rVV10+SOC single point with band energies (8 atoms, 16 k-points, bands at 12 k-points): 11 s on 16 vCPUs (Intel Xeon).", "Together these used 16 vCPU-minutes."]}}